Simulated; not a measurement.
{"material": "amorphous Ge₃₄Si₃₀Te₃₆", "family": "selector and phase-change alloys", "design": {"base": "Si", "second": "Te", "second_percent": 36, "third": "Ge", "third_percent": 34, "fourth": null, "fourth_percent": 0}, "nominal_atomic_percent": {"Ge": 34.0, "Si": 30.0, "Te": 36.0}, "method": "One cell of this glass, which learned potentials quenched from the melt and DFT then relaxed. One cell's values scatter about the glass's. The melts were cooled under a load, which was chosen to bring six trial glasses near their measured densities. So fast a quench leaves more disorder than a real glass has, and the composition may really crystallise or unmix. VASP then calculated the cells in r²SCAN+rVV10 at one k-point, without spin. A cell counts as relaxed if no force is over 0.15 eV/Å. A learned potential proposes how the ions follow a strain or a field, and directions in which it slides are pinned. That can leave one cell's modulus a fifth too high. The moduli are Voigt's averages, an upper bound. Neighbours are counted within 0.4 Å of the sum of their covalent radii but not across four-membered rings, and their means are over the atoms. The mean bond length averages each kind of bond's median. The formation energy is from the elements' crystals and molecules, whose runs had their own cutoff and k-meshes, with no correction. The electrons' responses are plain r²SCAN's. The spectrum is of independent electrons on a finer mesh, with the empty bands raised by HSE06's shift. Tauc's line is fitted where α is 100,000 to 400,000 per cm. The index is at 1550 nm, from that spectrum alone. The index leaves out the defects' absorption, below the Tauc gap or under 0.25 eV in r²SCAN. A nearly gapless cell's index can be a fifth from the others'.", "check_against_measurements": {"summary": "Against measurements on chalcogenide films and glasses, this method's mean error, and its root-mean-square error in a change, were: density 3% low and 4% (32 cases, and 1 with no value); Young's modulus 14% low and 20% (32 cases); index 7% high and 11% (18 cases); dielectric constant κ 4% high and 24% (8 cases, and 2 with no value); Tauc gap 22% low and 29% (27 cases). Over amorphous materials of all sorts, they were 1% high and 2% for 50 bond lengths, and 1% high and 13% for 53 coordination numbers. Between like materials the Tauc gap did no better than predicting no change. There were too few cases to judge dielectric constant κ. No formation energy or thermal conductivity was compared.", "properties": {"density": {"bar": "met", "least_change_taken_as_resolved": "10%"}, "Young's modulus": {"bar": "missed, with an error in a change of 20%, against a bar of 13% and 44% for predicting no change", "least_change_taken_as_resolved": "22%"}, "refractive index": {"bar": "missed, with an error in a change of 11%, against a bar of 3.5% and 22% for predicting no change", "least_change_taken_as_resolved": "13%"}, "mean bond length": {"bar": "missed, with an error in a change of 2.7% among films, against a bar of 2% and 22% for predicting no change", "least_change_taken_as_resolved": "4%"}, "mean coordination number": {"bar": "missed, with an error in a change of 13% (15% among films), against a bar of 10% and 69% for predicting no change", "least_change_taken_as_resolved": "17%"}}, "failed": {"Tauc gap, between like materials": "an error in a change of 29%, against a bar of 9% and 24% for predicting no change"}}, "doubts": ["Its gap in r²SCAN is under 0.25 eV on the spectrum's finer mesh, and defect levels often inflate such a cell's ε∞, which here is 13.6."], "atoms_in_the_cell": {"Ge": 34, "Si": 30, "Te": 36}, "density_g_per_cm3": 4.676, "youngs_modulus_gpa": 44.237, "mean_coordination": 3.28, "mean_bond_length_angstrom": 2.512, "formation_energy_ev_per_atom": 0.099, "static_dielectric_constant": 19.92, "refractive_index": 3.997, "tauc_gap_ev": 0.719, "bulk_modulus_gpa": 30.096, "shear_modulus_gpa": 17.624, "electronic_dielectric_constant": 13.586, "hse06_gap_between_levels_at_gamma_ev": 0.618, "failures": [], "structure_from_the_learned_potential": {"cubic_cell_side_angstrom": 14.137, "positions_angstrom": {"Ge": [[4.739, 9.05, 8.018], [4.29, 12.212, 9.512], [11.241, 10.426, 13.966], [6.613, 0.975, 8.375], [12.996, 9.413, 7.807], [8.767, 10.378, 7.596], [0.859, 3.312, 14.055], [4.627, 1.427, 9.9], [12.421, 11.826, 7.005], [13.916, 1.532, 1.28], [5.123, 6.627, 8.205], [11.24, 12.896, 0.274], [1.927, 13.322, 6.299], [3.436, 0.742, 1.205], [3.086, 13.845, 10.953], [3.917, 3.678, 10.566], [8.25, 2.027, 10.004], [1.501, 2.79, 4.351], [7.205, 0.229, 6.014], [11.219, 14.136, 10.295], [11.003, 6.157, 0.676], [5.677, 12.376, 5.903], [5.457, 0.113, 2.493], [13.083, 6.982, 13.818], [2.738, 9.745, 6.609], [13.352, 0.702, 11.599], [9.715, 13.742, 2.202], [12.449, 4.142, 6.682], [5.187, 12.037, 3.524], [9.611, 9.559, 1.452], [0.34, 12.725, 8.1], [13.266, 3.71, 4.267], [10.41, 1.29, 4.024], [6.497, 10.168, 6.63]], "Si": [[9.967, 7.507, 8.771], [0.574, 5.575, 0.73], [13.317, 9.296, 0.263], [3.689, 11.972, 7.107], [1.568, 0.938, 2.778], [3.25, 2.931, 0.298], [3.808, 4.775, 1.631], [8.411, 4.702, 12.453], [1.109, 12.348, 0.12], [1.192, 5.619, 9.035], [10.643, 3.825, 1.331], [13.152, 6.825, 11.402], [6.294, 4.94, 13.407], [12.068, 2.391, 2.575], [3.107, 13.32, 13.444], [0.908, 14.13, 9.984], [1.316, 11.548, 2.403], [13.341, 6.108, 7.862], [0.044, 3.001, 11.812], [1.073, 1.9, 8.648], [6.951, 10.567, 2.926], [12.221, 7.594, 9.343], [4.817, 3.243, 12.731], [5.546, 5.402, 10.206], [1.566, 3.63, 10.127], [13.444, 13.866, 13.858], [8.743, 5.488, 8.436], [7.703, 4.38, 10.22], [0.942, 13.199, 4.06], [10.359, 10.857, 11.738]], "Te": [[1.228, 10.33, 8.815], [5.728, 1.79, 4.428], [5.535, 6.999, 12.148], [12.608, 13.047, 4.567], [13.634, 9.795, 2.706], [3.391, 10.23, 2.936], [9.946, 12.685, 7.366], [9.122, 3.62, 3.289], [9.875, 3.722, 6.995], [3.267, 4.693, 4.062], [12.268, 4.489, 11.013], [13.751, 5.96, 3.057], [4.582, 9.847, 10.51], [2.938, 5.611, 7.245], [6.955, 5.673, 6.645], [4.978, 11.772, 13.47], [9.524, 13.237, 12.332], [2.741, 6.808, 0.603], [6.881, 12.719, 9.467], [12.86, 1.831, 7.816], [6.717, 8.627, 4.511], [13.933, 7.72, 6.01], [12.384, 11.609, 10.509], [6.272, 5.229, 1.745], [7.146, 9.555, 0.634], [9.376, 11.35, 3.483], [9.796, 2.741, 13.315], [8.705, 9.374, 10.121], [9.47, 6.954, 12.828], [2.682, 1.722, 6.623], [6.311, 1.266, 11.961], [7.483, 13.995, 0.875], [10.259, 8.525, 6.467], [10.309, 7.491, 2.8], [1.483, 7.215, 10.942], [1.047, 10.165, 12.99]]}}, "structure_relaxed_by_dft": {"cubic_cell_side_angstrom": 14.107, "positions_angstrom": {"Ge": [[4.646, 8.994, 7.907], [4.238, 12.157, 9.505], [11.195, 10.385, 13.897], [6.648, 0.908, 8.36], [12.77, 9.459, 7.728], [8.528, 10.65, 7.828], [0.847, 3.301, 14.004], [4.638, 1.372, 9.862], [12.359, 11.968, 6.945], [13.901, 1.513, 1.295], [5.08, 6.607, 8.162], [11.177, 12.86, 0.243], [1.984, 13.304, 6.276], [3.444, 0.774, 1.209], [3.078, 13.814, 10.966], [3.925, 3.654, 10.493], [8.309, 1.982, 9.963], [1.535, 2.774, 4.408], [7.202, 0.152, 6.013], [11.193, 14.079, 10.21], [11.041, 6.097, 0.744], [5.697, 12.261, 5.848], [5.448, 0.12, 2.482], [13.064, 6.974, 13.787], [2.648, 9.758, 6.521], [13.287, 0.694, 11.561], [9.726, 13.723, 2.231], [12.431, 4.191, 6.662], [5.152, 11.99, 3.464], [9.627, 9.456, 1.455], [0.371, 12.738, 8.059], [13.278, 3.739, 4.283], [10.435, 1.312, 4.056], [6.462, 10.034, 6.553]], "Si": [[9.868, 7.584, 8.916], [0.623, 5.58, 0.701], [13.308, 9.3, 0.17], [3.712, 11.914, 7.087], [1.594, 0.953, 2.787], [3.234, 2.955, 0.273], [3.808, 4.767, 1.626], [8.418, 4.624, 12.443], [1.104, 12.335, 0.104], [1.136, 5.656, 9.017], [10.643, 3.777, 1.395], [13.081, 6.778, 11.382], [6.312, 4.88, 13.394], [12.106, 2.393, 2.61], [3.113, 13.297, 13.449], [0.906, 0.011, 9.958], [1.339, 11.513, 2.363], [13.249, 6.173, 7.864], [0.048, 2.993, 11.746], [1.093, 1.913, 8.615], [6.951, 10.533, 2.873], [12.14, 7.66, 9.386], [4.803, 3.242, 12.678], [5.544, 5.381, 10.165], [1.56, 3.657, 10.069], [13.393, 13.827, 13.824], [8.714, 5.536, 8.49], [7.689, 4.33, 10.206], [1.025, 13.161, 4.034], [10.296, 10.793, 11.676]], "Te": [[1.166, 10.315, 8.748], [5.753, 1.762, 4.442], [5.64, 6.977, 12.12], [12.653, 13.121, 4.523], [13.539, 9.839, 2.638], [3.374, 10.125, 2.879], [9.825, 12.861, 7.089], [9.127, 3.642, 3.37], [9.877, 3.748, 7.089], [3.369, 4.596, 4.078], [12.235, 4.438, 10.858], [13.935, 5.949, 3.085], [4.488, 9.751, 10.433], [2.81, 5.755, 7.156], [6.958, 5.638, 6.657], [4.954, 11.699, 13.412], [9.463, 13.172, 12.264], [2.784, 6.843, 0.639], [6.839, 12.645, 9.556], [12.869, 1.821, 7.74], [6.744, 8.535, 4.415], [13.797, 7.752, 5.96], [12.306, 11.467, 10.389], [6.289, 5.088, 1.77], [7.17, 9.502, 0.582], [9.397, 11.277, 3.435], [9.883, 2.711, 13.307], [8.496, 9.348, 10.372], [9.51, 6.866, 12.861], [2.764, 1.745, 6.648], [6.305, 1.244, 11.969], [7.491, 13.983, 0.899], [10.077, 8.685, 6.673], [10.281, 7.388, 2.869], [1.461, 7.177, 10.993], [1.158, 10.15, 12.961]]}}, "run_times": ["melt and quench on a learned NEP in LAMMPS, and an anneal on PET-MAD-S 1.6, 6 runs (100 atoms): 837 to 1,105 s each on 4 vCPUs (AMD EPYC, Intel Xeon).", "r²SCAN+rVV10 relaxation in VASP, 6 runs (100 atoms): 405 to 757 s each on 16 vCPUs (AMD EPYC, Intel Xeon).", "r²SCAN response to a field in VASP, 4 runs (100 atoms): 2,141 to 5,969 s each on 16 vCPUs (AMD EPYC, Intel Xeon).", "r²SCAN+rVV10 force constants in VASP, 4 runs (100 atoms): 359 to 680 s each on 16 vCPUs (AMD EPYC, Intel Xeon).", "r²SCAN+rVV10 elastic constants in VASP, 6 runs (100 atoms): 793 to 1,011 s each on 16 vCPUs (AMD EPYC).", "HSE06 levels in VASP, 4 runs (100 atoms): 165 to 191 s each on 16 vCPUs (AMD EPYC).", "r²SCAN optical spectrum in VASP, 4 runs (100 atoms): 413 to 854 s each on 16 vCPUs (AMD EPYC)."]}